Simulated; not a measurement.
{"formula": "InSbSe", "space_group": "Cm", "property": "effective masses", "method": {"name": "r²SCAN+rVV10 without spin–orbit coupling or phonons, as the bare bands' conductivity masses, averaged over each edge's carriers at 300 K", "program": "The DFT code and BoltzTraP2 26.3.1", "known_error": "In our tests against HSE06 with spin–orbit coupling, r²SCAN's mean masses were 8% off for the electrons of 12 semiconductors and 13% off for the holes of nine, which were mostly too light."}, "notes": ["The layers lie in the bc plane.", "A carrier's mass is the harmonic mean over directions.", "The distance to the next band is the least at one k-point, among the states within 0.1 eV of the edge.", "Spin–orbit coupling on its heavy atoms can change the masses markedly.", "Coordinates of k are in the reciprocal axes of the conventional cell.", "The remaining notes are on the crystal's structure and ground state.", "The gap in r²SCAN+rVV10 is typically 20 to 30% too narrow, by our tests."], "values": {"electron_mass_mₑ": 0.28, "electron_masses_by_direction_mₑ": {"at 20° from the normal to the bc plane": 0.23, "along b": 0.27, "at 20° from c": 0.35}, "electron_mass_within_layers_mₑ": 0.3, "electron_density_of_states_mass_mₑ": 0.27, "effective_density_of_conduction_states_at_300_K_per_cm3": 3.5e+18, "conduction_bottom_at": "Γ", "distance_to_the_next_conduction_band_eV": 1.13, "hole_mass_mₑ": 0.64, "hole_masses_by_direction_mₑ": {"at 4° from the normal to the bc plane": 0.34, "at 4° from c": 0.75, "along b": 2.2}, "hole_mass_within_layers_mₑ": 1.1, "hole_density_of_states_mass_mₑ": 1.4, "effective_density_of_valence_states_at_300_K_per_cm3": 4.1e+19, "valence_top_at": "near k = (0.42, 0, −0.41)", "distance_to_the_next_valence_band_eV": 0.48}, "structure": {"cell": {"a": 15.952, "b": 4.063, "c": 6.801, "beta": 114.14}, "sites": [["In", "2a", 0, 0, 0], ["In", "2a", 0.4903, 0, 0.4518], ["Sb", "2a", 0.1882, 0, 0.2714], ["Sb", "2a", 0.6816, 0, 0.5589], ["Se", "2a", 0.4206, 0, 0.7426], ["Se", "2a", 0.8943, 0, 0.2162]], "relaxed_in": "r²SCAN+rVV10", "starting_structure": "a calculated one from the Alexandria database"}, "ground_state": {"method": "r²SCAN+rVV10", "program": "dft", "energy_above_hull_meV_per_atom": 29, "magnetic_order": "none"}, "run_times": {"this_property": ["r²SCAN+rVV10 single point with band energies, 3 runs (6 atoms, 48 k-points): from 5 s (bands at 1 k-point) to 15 s (bands at 72 k-points) on 4 vCPUs (AMD EPYC), summing to 32 s.", "r²SCAN+rVV10 single point with band energies, 4 runs (6 atoms, 48 k-points): from 11 s (bands at 248 k-points) to 13 s (bands at 320 k-points) on 16 vCPUs (AMD EPYC), summing to 49 s.", "BoltzTraP2, band interpolation and Boltzmann transport (6 atoms, 3 bands, 617 irreducible k-points): 23 s on 4 vCPUs (AMD EPYC).", "Together these used 17 vCPU-minutes."]}}